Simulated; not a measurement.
{"formula": "Tl3AsS4", "space_group": "Pnma", "property": "relaxed structure and ground state", "method": {"name": "LDA", "program": "dft", "in_general": "The crystal is relaxed with density functional theory in a plane-wave PAW code, using LDA, the local density approximation, with spin. DFT starts from a learned potential's guess (PET-MAD or PET-OMat) where that lies near the starting structure, and from the starting structure too where the guess goes far. A few collinear magnetic orders are tried wherever a moment survives, and the relaxation keeps the starting symmetry unless such an order lowers it. All this is at 0 K, for perfectly ordered crystals, without zero-point energy, spin–orbit coupling, a Hubbard U or long-range dispersion forces.", "caveats": ["Spin–orbit coupling, which is left out, may narrow or close this gap. In our tests on 202 insulators with thallium, pooled over methods from PBE and r²SCAN to hybrids and G₀W₀, it took 0.15 eV off the gap in the median, and up to 1.0.", "Its PAW files were made for PBE, and in tests two programs' LDA formation energies typically differed by 0.01 eV per atom, and by 0.02 in oxides."]}, "structure": {"cell": {"a": 8.629, "b": 10.44, "c": 8.872}, "sites": [["Tl", "4c", 0.1126, 0.25, 0.1116], ["Tl", "8d", 0.0668, 0.5475, 0.3071], ["As", "4c", 0.2184, 0.25, 0.5278], ["S", "4c", 0.1895, 0.25, 0.7738], ["S", "4c", 0.4863, 0.25, 0.0696], ["S", "8d", 0.1507, 0.5803, 0.9658]], "relaxed_in": "LDA", "starting_structure": "a measured one from the Crystallography Open Database", "before_relaxation": {"space_group": "Pnma", "cell": {"a": 8.894, "b": 10.855, "c": 9.079}, "sites": [["Tl", "4c", 0.1163, 0.25, 0.1094], ["Tl", "8d", 0.0612, 0.5494, 0.3042], ["As", "4c", 0.2193, 0.25, 0.5256], ["S", "4c", 0.194, 0.25, 0.7662], ["S", "4c", 0.496, 0.25, 0.068], ["S", "8d", 0.1557, 0.5869, 0.9646]]}}, "values": {"volume_Å3_per_atom": 24.98, "density_g_per_cm3": 6.78, "formation_energy_eV_per_atom": -0.253, "band_gap_eV": 0.93, "least_direct_gap_eV": 0.98, "magnetic_order": "none"}, "measured": ["Measured at an unlisted temperature: a = 8.894 Å, b = 10.855 Å and c = 9.079 Å (Wilson et al., American Mineralogist 78, 1096, 1993; COD 9001566). The relaxed volume is 8.8% smaller. In the measured cell, the relaxed fractional coordinates put every atom within 0.09 Å of its measured place."], "notes_on_the_results": {"notes": ["Relaxed Tl₃AsS₄: space group Pnma, 32 atoms in the primitive cell, 24.98 Å³ per atom, 6.78 g/cm³", "Neighbours: Tl1 has 5 S at 2.96 to 3.25 Å and 2 Tl at 3.58 Å [2 more S at 3.70 Å]. Tl2 has 7 S at 3.00 to 3.37 Å and 2 Tl at 3.58 and 3.75 Å. As has 4 S (2 at 2.17, 1 at 2.18 and 1 at 2.20 Å) [AsS₄ tetrahedron]. S1 has 1 As at 2.20 Å and 5 Tl (2 at 3.00, 1 at 3.07 and 2 at 3.14 Å). S2 has 1 As at 2.18 Å and 6 Tl at 3.03 to 3.37 Å. S3 has 1 As at 2.17 Å and 4 Tl at 2.96 to 3.34 Å. The shortest Tl–As distance is 3.56 Å.", "Formation energy: −0.253 eV per atom, from hcp Tl (space group P6_3/mmc), grey As (space group R-3m) and orthorhombic S₈ (space group Fddd).", "Magnetism: no moments survive from a start with parallel spins.", "Band gap (LDA): 0.93 eV, indirect, from a point near k = (0, 0, 0.43) to a point near k = (0, 0, 0.23). At their nearest, the two edges' k-points lie 0.14 Å⁻¹ apart. The least direct gap is 0.98 eV, at a point near k = (0, 0, 0.27). Spin–orbit coupling, which is left out, may narrow or close this gap. In our tests on 202 insulators with thallium, pooled over methods from PBE and r²SCAN to hybrids and G₀W₀, it took 0.15 eV off the gap in the median, and up to 1.0. Here k is in the reciprocal axes of the conventional cell."]}, "run_times": {"this_calculation": ["The learned potential PET-MAD, first guess at the structure, which DFT may not use (32 atoms): 12 s on 4 vCPUs (Intel Xeon).", "LDA single point (32 atoms, 3×3×3 k-mesh, spin-polarised): 10 s on 16 vCPUs (AMD EPYC).", "LDA relaxation, 3 runs (32 atoms): from 10 s (54 k-points, 2 steps) to 28 s (36 k-points, 5 steps) on 16 vCPUs, summing to 60 s.", "LDA single point with band energies, 3 runs (32 atoms, 36 k-points): from 20 s (bands at 39 k-points) to 26 s (bands at 7 k-points) on 16 vCPUs, summing to 71 s.", "Together these used 38 vCPU-minutes."]}}